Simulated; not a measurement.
{"formula": "Ag2Au8Zn3", "space_group": "Cmmm", "property": "optical response and colour of a metal", "method": {"name": "r²SCAN", "program": "dft", "known_error": "In our tests on 21 metals, its reflectance near 633 nm missed the measured one by 4 percentage points in the median, but by 19 to 28 in copper, TiN and AuAl₂, and in an earlier test by 38 in VN."}, "notes": ["The spectrum is that of independent particles, without local fields or spin–orbit coupling. The free electrons' damping isn't calculated, but taken as 0.1 eV. The transitions between bands are smeared by 0.1 eV, and their lifetimes, which would smooth peaks and dips, are left out.", "A reflectance is a flat surface's at normal incidence, and the colour is that of its mirror reflection in daylight. They and ε are means over polarisations. The film is free-standing and has that mean ε, and the sunlight is AM1.5G. The sphere is far smaller than the wavelength, and a value for a range is a mean over photon energy.", "r²SCAN puts the filled d bands of Au too high, so any transitions from them begin too low, in a true metal by some tenths of an eV.", "The lowest plasmon is taken as the first energy at which ε₁ rises through zero with an ε₂ under 2, or under 5 if that zero is sharp."], "caution": "The crystal's structure or ground state is in some doubt; see the notes after the results.", "structure": {"cell": {"a": 7.189, "b": 14.621, "c": 4.471}, "sites": [["Ag", "4i", 0, 0.234, 0], ["Au", "4j", 0, 0.1188, 0.5], ["Au", "4j", 0, 0.3477, 0.5], ["Au", "8p", 0.2118, 0.397, 0], ["Zn", "2a", 0, 0, 0], ["Zn", "4h", 0.2886, 0, 0.5]], "relaxed_in": "r²SCAN", "starting_structure": "a calculated one from the Alexandria database"}, "values": {"unscreened_plasma_energy_of_free_electrons_eV": 6.4, "least_unscreened_plasma_energy_over_polarisations_eV": 5.41, "polarisation_of_plasmon_and_onset": "along c", "lowest_plasmon_eV": null, "interband_onset_eV": null, "reflectance_percent": {"450 nm": 62, "550 nm": 76, "633 nm": 80, "650 nm": 81}, "permittivity_at_633_nm": {"ε1": -17, "ε2": 10}, "interband_ε2": {"0.5 eV": 101, "0.75 eV": 53, "1 eV": 36, "1.25 eV": 24, "1.5 eV": 16, "2 eV": 9.1, "3 eV": 5.8, "5 eV": 4.5}, "plasmonic_quality_−ε1/ε2_at_633_nm": 1.7, "colour_CIELAB": {"L*": 90, "a*": 0, "b*": 11, "C*": 11}, "sunlight_absorbed_by_an_opaque_piece_percent": 22, "daylight_through_a_10_nm_film_percent": 37, "width_of_hyperbolic_range_eV": 0.0, "absorption_of_a_small_sphere_in_water_um2_per_um3": {"400 to 700 nm": 26, "700 to 1350 nm": 2.4}, "mean_interband_ε2_from_800_to_2500_nm": 40}, "ground_state": {"method": "r²SCAN", "program": "dft", "energy_above_hull_meV_per_atom": 89, "magnetic_order": "none"}, "notes_on_the_results": {"notes": ["The free electrons' plasma energy is 6.40 eV (5.8 along a, 5.4 along b and 7.7 along c). The plasmon is given for light polarised along c, where the crystal conducts best. That polarisation's ε₁ first rises through zero at 7.63 eV, but with an ε₂ of 2.9 that is too damped to count as a plasmon. With such a loss a zero counts only if its width is under a fifth of its energy, and this one's width is more than that energy. That polarisation has no plasmon up to 22 eV.", "For light polarised along c, the ε₂ of the transitions between bands is already over 1 at 0.3 eV, the lowest energy that is looked at, so no onset is given.", "At 633 nm, by axis, ε is −18 + 13i along a, −15 + 13i along b and −18 + 5.1i along c. Depending on the polarisation, it reflects 78% along a, 74% along b and 89% along c, a contrast of 15 points.", "The absorption of a small sphere of it in water has no strong, clear peak between 0.5 and 5 eV, but rises to 92 μm² per μm³ by 5 eV. The sphere's plasmon needs ε₁ near −3.5 and a small ε₂.", "From 6.67 eV to 7.63 eV, ε₁ is negative for one polarisation and positive for another. But to count as hyperbolic it has to be larger in size than ε₂ in both, and no such range is 0.05 eV wide. Within that stretch it comes nearest at 7.10 eV, where ε is 0.18 + 2.9i along a, 0.09 + 3.2i along b and −0.20 + 3.2i along c.", "The remaining notes are on the crystal's structure and ground state.", "Started from a learned potential's guess instead, DFT relaxes the crystal into another form, with space group Cmmm and 18.57 Å³ per atom, which is 5 meV per atom lower, and which the energy above the hull doesn't count."]}, "run_times": {"this_property": ["r²SCAN single point with independent-particle optics (13 atoms, 240 k-points, 60-point k-mesh for the optics, 185 bands, k·p interpolation between the k-points): 3.9 min on 4 vCPUs (Intel Xeon)."]}}